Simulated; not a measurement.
{"step": "Sc(MeCp)* → Sc* + (MeCp)*", "abbreviations": {"MeCp": "methylcyclopentadienyl, C6H7"}, "face": "ScSi(010)", "about": "Part of a network of reactions for the thermal atomic layer deposition of ScSi on itself. The slab was cut from the crystal at rev-vdW-DF2's lattice (a = 3.975, b = 9.870, c = 3.658 Å), and is 7.6 Å thick, with its lowest 50% of atoms held and Sc and Si outermost. In rev-vdW-DF2 it had the lowest surface energy of 26 endings of 9 low-index faces that aren't polar, each in its smallest cell, at chemical potentials midway between those of the film's equilibria with its two neighbouring solids. In rev-vdW-DF2's tests of this slab with Cl, CO and an adatom, a finer k-mesh than the energies' moved an energy of adsorption by up to 0.01 eV (0.6%), a wider cell (where the site was the same) by 0.007 eV (0.3%), and more held layers by 0.02 eV (1.1%), where the percentages are of those energies' mean size. Its low work function can bring the program's warning of density in the vacuum, but 7.5 Å more vacuum moved the energies of HN(CH₃)₂, CH₃ and Br by at most 0.001 eV (0.1% of their binding).", "method": "Plane-wave PAW DFT in our DFT code. rev-vdW-DF2 made the structures and vibrations, from starts that learned potentials proposed, and r²SCAN+rVV10, optB88-vdW and RPBE are single points on those structures. optB88-vdW is close kin to rev-vdW-DF2, so their agreement shows little, and RPBE has no dispersion, so it binds large fragments too weakly. A star marks what is adsorbed. Each fragment is alone in its cell on a clean face, where a film that grows is crowded and rough. Energies are electronic, with no zero-point energy unless they say so. The slab is Sc32Si32, with its lowest 32 atoms held, in a cell of 1.16 nm² by 25 Å, with a dipole correction. Its k-mesh is 2×2 shifted for structures and 3×3 for energies, which are extrapolated from a Gaussian smearing of 0.2 eV. Each energy had a search for lower electronic states. rev-vdW-DF2's also tested for a magnet, and the other methods have spin only where it found one. Wavenumbers are with the slab held still, so by the reduced mass the stretch of a bond to one of its atoms is too low, by up to about half where that atom is much the lighter. Reactants and products are each at their lowest found, and apart, from runs that aren't among those timed here. Atoms count as bonded within 1.22 times the sum of their covalent radii plus 0.1 Å, and hollows of different stacking aren't told apart.", "search": "The learned potential PET-MAD began 32 scans, and refined the lowest, which it also tried at 24 other places. Another learned potential climbed from 32 copies of the lowest tops. DFT tried 2 of the lowest paths, and a lower one may exist. Moves between sites and conformers are taken to be faster than the step. One calculator jumped between all these structures, which is the likely cause of any warning on its trajectory's energy.", "known_errors": ["Against 15 barriers of small molecules on Ru, Rh, Ir and NiAl, derived from measurements (three are those of functionals that match molecular beams, one of them RPBE), the mean absolute error was 0.41 eV (46% of the mean size) in rev-vdW-DF2, 0.50 (55%) in r²SCAN+rVV10, 0.35 (39%) in optB88-vdW and 0.16 (18%) in RPBE. On average rev-vdW-DF2 put the 7 from the gas 0.56 eV (77%) too low, the 5 splittings on the surface 0.29 eV (31%) too low and the 3 recombinations 0.28 eV (22%) too high. In rev-vdW-DF2, 29 differences between them of over 0.2 eV (0.87 on average) were 58% off, and 86% had the right sign. So rev-vdW-DF2 missed our pass mark (0.2 eV and 25%, with differences under 50% off and 85% right in sign). RPBE met it. Trends between faces are barely tested. No measured case had a halogen, a precursor or a large ligand, or was on Mo or a silicide.", "In all 26 whole reactions that were checked against tabulated enthalpies (of metal halides, carbonyls and RuO₄), all four methods put the way from the gaseous precursor to the film too far uphill, by a mean 1.6 to 1.9 eV a molecule (47% to 57% of the mean size). Their spread doesn't show this error, and how it's shared among the steps is unknown.", "A random 162 steps were searched again on PET-MAD alone, about three times as hard and from another seed. In rev-vdW-DF2 its top was over 0.1 eV lower (about 14% of a typical barrier) in 24, and that much higher in 11. Only 10 of the lower ones were converged saddles that lead to the products, and those were at most 0.5 eV lower.", "As a test of the program alone, VASP made r²SCAN+rVV10 single points on the same structures for 1099 steps of smaller fragments without spin. Its barriers differed from our DFT code's by a mean 0.004 eV (0.6% of their mean size), and by at most 0.03."], "outcome": "The top is a saddle that was converged on DFT's forces, with a negative curvature along its mode. DFT relaxations from its two sides gave the structures before and after it. Those could stop at 0.05 eV/Å, so either may be a shelf and no true minimum. It's the highest point of a path of several stages, not all of which DFT followed.", "top_above_the_reactants_eV": {"rev-vdW-DF2": 1.05, "r²SCAN+rVV10": 1.23, "optB88-vdW": 1.0, "RPBE": 1.39, "range": "0.39 eV, 33% of their mean size (0.23 eV without RPBE)"}, "reaction_energy_eV": {"rev-vdW-DF2": 0.67, "r²SCAN+rVV10": 0.85, "optB88-vdW": 0.63, "RPBE": 0.86, "range": "0.23 eV, 31% of their mean size (0.22 eV without RPBE)", "signs": "agree"}, "rates": {"about": "By transition-state theory, at kT/h over the highest in free energy of the top and the two sides, with no tunnelling, diffusion or count of equivalent paths. Where two fragments meet, a constant is per site, and is to be multiplied by both coverages. The adsorbate's atoms vibrate harmonically on a rigid slab, with imaginary modes and those under 50 cm⁻¹ raised to that, which understates the entropy of what is loosely bound.", "°C": [200, 300, 400], "forward": {"rev-vdW-DF2_zero_point_change_to_the_top_eV": 0.02, "rev-vdW-DF2_prefactor_over_the_top_at_300_°C_per_s": "8.5e+11", "log10_rate_constant_per_s": {"rev-vdW-DF2": [0.5, 2.5, 3.9], "r²SCAN+rVV10": [-1.4, 0.9, 2.5], "optB88-vdW": [1.1, 3.0, 4.3], "RPBE": [-3.0, -0.4, 1.4], "range": [4.1, 3.4, 2.9], "range_without_RPBE": [2.5, 2.1, 1.8]}}, "backward": {"rev-vdW-DF2_zero_point_change_to_the_top_eV": -0.02, "rev-vdW-DF2_prefactor_over_the_top_at_300_°C_per_s": "1.6e+12", "log10_rate_constant_per_s": {"rev-vdW-DF2": [8.3, 8.9, 9.4], "r²SCAN+rVV10": [8.3, 9.0, 9.5], "optB88-vdW": [8.5, 9.1, 9.6], "RPBE": [6.7, 7.7, 8.4], "range": [1.8, 1.4, 1.2], "range_without_RPBE": [0.2, 0.2, 0.2]}}}, "in_rev-vdW-DF2": {"apart": {"Sc(MeCp)*": "Sc to 4 Sc and 1 Si; C to 1 Sc (×2); H to 1 Sc (×2)", "Sc*": "Sc to 4 Sc and 1 Si", "(MeCp)*": "C to 1 Sc (×6)"}, "along_the_path": {"before": {"eV_against_the_top_on_the_structures_mesh": -0.09, "parting_Sc1–C9_Å": 2.44, "bonded": "Sc to 3 Sc and 1 Si; C to 1 Sc (×6)"}, "top": {"eV_against_the_top_on_the_structures_mesh": 0.0, "parting_Sc1–C9_Å": 3.02, "bonded": "Sc to 2 Sc and 2 Si; C to 1 Sc (×6)"}, "after": {"eV_against_the_top_on_the_structures_mesh": -0.48, "parting_Sc1–C9_Å": 4.85, "bonded": "Sc to 4 Sc and 1 Si; C to 1 Sc (×6)"}}, "at_the_top": {"bonds_to_the_slab_Å": {"Sc1–Si(s)": [2.79, 3.08], "Sc1–Sc(s)": [2.86, 2.93], "C2–Sc(s)": [2.68], "C6–Sc(s)": [2.56], "C7–Sc(s)": [2.59], "C9–Sc(s)": [2.6], "C11–Sc(s)": [2.58], "C13–Sc(s)": [2.54]}, "own_bonds_Å": {"C2–C6": 1.5, "C6–C7": 1.42, "C7–C9": 1.42, "C9–C11": 1.42, "C6–C13": 1.43, "C11–C13": 1.41}, "bader_charge_e": -0.36, "bader_charges_e": {"Sc1": 0.47, "C2": -0.04, "C6": -0.12, "C7": -0.14, "C9": -0.18, "C11": -0.14, "C13": -0.15}, "work_function_eV": {"clean": 2.93, "with_it": 3.1}, "d_band_centre_of_the_bonded_atoms_when_clean_eV": 1.38, "moment_of_the_cell_μB": 1.57, "largest_move_of_a_slab_atom_Å": 0.47, "wavenumbers_cm-1": "13 67 75 94 120 177 189 209 230 301 307 422 586 590 622 722 729 784 811 861 908 955 982 1016 1036 1040 1212 1233 1317 1345 1369 1394 1458 1466 1480 2759 2834 2952 2994 3102 3122 3135", "structure_Å": "Sc1 0.00 0.00 1.97; C2 -2.70 -6.02 2.61; H3 -2.28 -6.90 2.07; H4 -2.87 -6.38 3.63; H5 -3.71 -5.73 2.24; C6 -1.76 -4.85 2.57; C7 -2.14 -3.49 2.71; H8 -3.16 -3.12 2.75; C9 -0.96 -2.72 2.86; H10 -0.98 -1.68 3.22; C11 0.16 -3.59 2.82; H12 1.20 -3.30 2.92; C13 -0.33 -4.90 2.63; H14 0.26 -5.81 2.60; Si(s) 1.36 1.58 -0.30; Si(s) -1.03 -1.03 -0.40; Sc(s) -1.35 1.67 -0.02; Sc(s) 1.70 -1.11 -0.04; Sc(s) -3.33 -6.43 0.04; Sc(s) -0.87 -3.70 0.46"}}, "doubts": ["Some of these results are doubtful; see the notes after them."], "notes_on_the_results": {"doubts": ["On a rigid slab the saddle has no imaginary mode, so its lowest one is left out of the rates."]}, "run_times": ["a search for a fragment's poses with the learned potential PET-MAD (78 atoms): 1,142 s on 16 vCPUs (Intel Xeon).", "a search for a step's saddles with the learned potential PET-MAD (78 atoms): 1,371 s on 16 vCPUs (Intel Xeon).", "rev-vdW-DF2 search for a saddle and its ends in our DFT code, with the learned potential PET-MAD choosing the steps, 2 runs (78 atoms): 520 to 1,981 s each on 16 vCPUs (Intel Xeon).", "rev-vdW-DF2 relaxation of a slab in our DFT code (64 atoms): 66 s on 16 vCPUs (Intel Xeon).", "rev-vdW-DF2 single point on a slab in our DFT code, with a search for lower electronic states, 3 runs (64 to 78 atoms): 26 to 248 s each on 16 vCPUs (AMD EPYC, Intel Xeon).", "r²SCAN+rVV10 single point on a slab in our DFT code, with a search for lower electronic states, 2 runs (64 to 78 atoms): 99 to 750 s each on 16 vCPUs (AMD EPYC).", "optB88-vdW single point on a slab in our DFT code, with a search for lower electronic states, 2 runs (64 to 78 atoms): 34 to 272 s each on 16 vCPUs (AMD EPYC).", "RPBE single point on a slab in our DFT code, with a search for lower electronic states, 2 runs (64 to 78 atoms): 48 to 240 s each on 16 vCPUs (AMD EPYC, Intel Xeon).", "searches for saddles and their ends with a learned potential, and not DFT (78 atoms): 29 s on one shared H100.", "rev-vdW-DF2 force constants of an adsorbate by finite differences in our DFT code, 3 runs (78 atoms): 507 to 1,729 s each on 16 vCPUs (AMD EPYC, Intel Xeon)."]}